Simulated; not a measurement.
{"formula": "WPt2Ag", "space_group": "P4/mmm", "property": "electric field gradients and quadrupole couplings", "method": {"name": "r²SCAN", "program": "dft", "known_error": "These runs use's own PAW data, which differ from the ground state's."}, "notes": ["The gradients are for atoms at rest. Vzz is the tensor's principal value of largest size.", "Spin–orbit coupling is left out, which can move the gradients at and beside W and Pt. In our tests it moved some heavy elements' by next to nothing, and Bi's in Bi₂Se₃ by over half.", "We haven't compared a gradient at W and Pt with measurement, so the known error doesn't cover it."], "caution": "Some of these results are doubtful; see the notes after them.", "structure": {"cell": {"a": 2.813, "c": 7.968}, "sites": [["W", "1a", 0, 0, 0], ["Pt", "2h", 0.5, 0.5, 0.2326], ["Ag", "1b", 0, 0, 0.5]], "relaxed_in": "r²SCAN", "starting_structure": "a calculated one from the Alexandria database"}, "values": {"sites": {"W": {"Vzz_1e21_V_per_m2": 3.28, "asymmetry": 0.0}, "Pt": {"Vzz_1e21_V_per_m2": 4.19, "asymmetry": 0.0, "Vzz_axis": "along c"}, "Ag": {"Vzz_1e21_V_per_m2": 2.83, "asymmetry": 0.0}}}, "ground_state": {"method": "r²SCAN", "program": "dft", "energy_above_hull_meV_per_atom": 48, "magnetic_order": "none"}, "notes_on_the_results": {"notes": ["By Löwdin's projections in the DFT code, Pt's d orbitals hold 8.94 electrons, and dxy + dx²−y² − (dxz + dyz)/2 − dz² is −0.02, with z along the axis of Vzz. These counts move charge from anions to cations, so they compare only between sites with like neighbours, and to about 0.03 electron. A positive imbalance makes Vzz more positive, but uneven p orbitals, which aren't counted, often outweigh it.", "The gradient at Pt is what is left of large parts that cancel.", "At W and Ag, a coarser mesh of k-points may change the gradient by up to a quarter, or by 0.04 × 10²¹ V/m² where it is small."]}, "run_times": {"this_property": ["r²SCAN single point with electric field gradients (4 atoms, 15,680 k-points): 53 s on 4 vCPUs (Intel Xeon).", "r²SCAN single point with electric field gradients on a coarser k-mesh as a check (4 atoms, 6,174 k-points): 60 s on 4 vCPUs (Intel Xeon).", "r²SCAN single point (4 atoms, 3,380 k-points): 24 s on 4 vCPUs (AMD EPYC).", "Together these used 9.1 vCPU-minutes."]}}